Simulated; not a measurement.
{"formula": "Sb2Se", "space_group": "P2/m", "property": "band gap", "method": {"name": "HSE06, without phonons or spin–orbit coupling, but for the values that name the coupling", "program": "dft", "known_error": "In our tests HSE06 closed several narrow gaps, of up to 0.3 eV, and an optical one of 0.75 eV. A zero can also be false where the real crystal has a lower symmetry."}, "notes": ["The calculation keeps the crystal's symmetry, so it could miss a gap that needs orbitals or charges to order, or atoms to pair."], "caution": "The crystal's structure or ground state is in some doubt; see the notes after the results.", "values": {"band_gap_eV": 0.0, "band_gap_with_spin_orbit_eV": 0.0}, "structure": {"cell": {"a": 5.235, "b": 4.25, "c": 7.362, "beta": 91.82}, "sites": [["Sb", "1a", 0, 0, 0], ["Sb", "1f", 0, 0.5, 0.5], ["Sb", "2m", 0.3499, 0, 0.6705], ["Se", "2n", 0.2939, 0.5, 0.1771]], "relaxed_in": "r²SCAN+rVV10", "starting_structure": "a calculated one from the Alexandria database"}, "ground_state": {"method": "r²SCAN+rVV10", "program": "dft", "energy_above_hull_meV_per_atom": 104, "band_gap_eV": 0.0, "band_gap_with_spin_orbit_eV": 0.0, "magnetic_order": "none"}, "notes_on_the_results": {"notes": ["When HSE06 is made self-consistent with spin–orbit coupling, there is still no gap.", "The remaining notes are on the crystal's structure and ground state.", "Another structure of this formula, one built by analogy with a form of Sb₂Te, in space group P-3m1, whose strongest bonds, judged by their lengths, form layers, lies 82 meV per atom below the crystal."]}, "run_times": {"this_property": ["HSE06 single point with band energies (6 atoms, 96 k-points, bands at 10 k-points): 31 s on 16 vCPUs (Intel Xeon).", "r²SCAN+SOC single point with band energies (6 atoms, 160 k-points, with a search for the band edges over many further k-points): 20 s on 16 vCPUs (Intel Xeon).", "HSE06+SOC single point with band energies (6 atoms, 96 k-points, bands at 3 k-points): 2.1 min on 16 vCPUs (AMD EPYC).", "r²SCAN single point, 2 runs (6 atoms): 8 s (60 k-points) and 32 s (560 k-points) on 4 vCPUs (Intel Xeon).", "r²SCAN single point with band energies (6 atoms, 280 k-points, bands at 387 k-points): 9 s on 16 vCPUs (Intel Xeon).", "Together these used 53 vCPU-minutes."]}}